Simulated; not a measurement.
{"formula": "Y3Co7Zn2", "space_group": "R-3m", "property": "magnetic ground state among collinear orders", "method": {"name": "r²SCAN", "program": "dft", "known_error": "On metals of V to Ni other than oxides and halides in our tests, it told rightly whether a magnet has a net moment or is an antiferromagnet in 82 of 96, made strong magnets' net moments 14% too large on average, and gave moments to 13 of 22 that have no magnetic order. Its competing phases and elements may have used any of our builds. Put on one zero, their energies agreed within 0.13 meV per atom in nine of ten, but about one magnetic run in fifty ended in another state."}, "notes": ["The moments are spins alone, and a site's is that within a sphere whose radius is about 0.4 of its atom's shortest bond.", "A label such as Y1 counts that element's sites, in the structure's order.", "Moments that are too large can reverse the polarisation's sign, as they do in iron.", "r²SCAN puts the magnetic metals Cr, Fe and Co too low in energy beside many of their compounds, so one that has been made can seem unstable, most of all where that element is among its competing phases.", "In our tests r²SCAN made most magnetic metals' net moments too large, a few by over half. A weak moment can be several times too large, and even a large one may not be real."], "caution": "Some of these results are doubtful; see the notes after them.", "values": {"magnetic_order": "ferromagnetic", "kind_of_order_is_decided_in_this_method": true, "net_moment_μB_per_formula_unit": 8.89, "magnetisation_T": 0.57, "site_moments_μB": {"Y1": -0.2, "Y2": -0.27, "Co1": 1.63, "Co2": 1.67, "Zn": -0.05}, "spin_polarisation_at_fermi_level_percent": -39, "list_of_orders": [{"order": "parallel spins", "energy_meV_per_magnetic_atom": 0}, {"order": "spins opposed in none of the Co2–Co2 pairs at 2.49 Å, none of the Co1–Co2 pairs at 2.55 Å and all of the Co2–Co2 pairs at 4.14 Å", "energy_meV_per_magnetic_atom": 8.1}, {"order": "spins opposed in none of the Co2–Co2 pairs at 2.49 Å, all of the Co1–Co2 pairs at 2.55 Å and none of the Co2–Co2 pairs at 4.14 Å", "energy_meV_per_magnetic_atom": 36}]}, "structure": {"cell": {"a": 5.015, "c": 25.058}, "sites": [["Y", "3a", 0, 0, 0], ["Y", "6c", 0, 0, 0.14], ["Co", "3b", 0, 0, 0.5], ["Co", "18h", 0.168, 0.832, 0.2508], ["Zn", "6c", 0, 0, 0.3326]], "relaxed_in": "r²SCAN", "starting_structure": "a calculated one from the Alexandria database"}, "ground_state": {"method": "r²SCAN", "program": "dft", "energy_above_hull_meV_per_atom": 51}, "notes_on_the_results": {"notes": ["By their coarse meshes of k-points, the list's energies can be several meV off.", "The polarisation is averaged over about 0.1 eV, and is negative since it favours the minority spin.", "The opposed moments on Y are too small to count in the order's name, and over 0.5 μB they would make it ferrimagnetic.", "This is the lowest state found from 13 collinear starts. The list's distances and energies, per Co, are from rougher runs with fewer k-points, on the structure relaxed from parallel spins. With the two compared states relaxed and with the full k-points, the best other state lies 9.0 meV per Co higher. The list leaves out further states, from +51 up."]}}